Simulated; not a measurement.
{"title": "HF breaking the Ge–Ge back bond of (*Ge)(*Si)(*SiH)GeF, with H₂O as the proton's relay, on Si₀.₅Ge₀.₅(100)-(2×1), with one H on each dimer atom, at site 5", "sort": "cleavage of a back bond", "process": "chemical etching, by neutral molecules or atoms in a vacuum, with no ions, light or solvent", "equation": "(*Ge)(*Si)(*SiH)GeF + HF(g) + H₂O(g) → (*Si)(*SiH)GeF₂ + *GeH + H₂O(g)", "notation": "A star marks an atom that is bound to the rest of the solid, a dot a dangling bond, and (g) one molecule or atom in the gas.", "surface": "Si₀.₅Ge₀.₅(100)-(2×1), with one H on each dimer atom. On the reacting Ge atom, F took the place of H.", "molecules": ["HF, hydrogen fluoride", "H₂O, water"], "series": [{"series": "A molecule breaks one of a surface atom's bonds (the etchant: HF; the surface: Si₀.₅Ge₀.₅(100)-(2×1), with one H on each dimer atom; the site: 5; the bond: to *Ge (a back bond); the atom's end groups: F; the atom's bonds to the solid: 3)", "what_changes": "the proton's relay", "here": "H₂O"}, {"series": "A molecule breaks one of a surface atom's bonds (the etchant: HF; the proton's relay: H₂O; the surface: Si₀.₅Ge₀.₅(100)-(2×1), with one H on each dimer atom; the site: 5; the atom's end groups: F; the atom's bonds to the solid: 3; the kind of bond: one to the solid)", "what_changes": "the bond", "here": "to *Ge (a back bond)"}, {"series": "A molecule breaks one of a surface atom's bonds (the etchant: HF; the proton's relay: H₂O; the atom's end groups: F; the atom's bonds to the solid: 3; the kind of bond: one to the solid)", "what_changes": "the surface and its site, and where an atom has unlike bonds the one that breaks", "here": "Si₀.₅Ge₀.₅(100)-(2×1), with one H on each dimer atom; site 5; (*Ge)(*Si)(*SiH)GeF; bond to *Ge (a back bond)"}, {"series": "A molecule breaks one of a surface atom's bonds (the etchant: HF; the proton's relay: H₂O; the surface: Si₀.₅Ge₀.₅(100)-(2×1), with one H on each dimer atom; the site: 5; the atom's end groups at first: F; the kind of bond: one to the solid; the earlier steps' gas: HF)", "what_changes": "the number of earlier steps on that atom, and where an atom has unlike bonds the one that breaks", "here": "0, (*Ge)(*Si)(*SiH)GeF, bond to *Ge (a back bond)"}], "method": {"slab": "The slab was cut from the bulk crystal, with 7 atomic layers and an H-capped back. The lowest 2 layers and their H are held. For this record DFT relaxed all but the 32 held atoms of the slab's 80 (Ge₂₈Si₂₈H₂₃F), in a periodic cell of 11.07 by 11.07 Å at 90° (1.22 nm²) that is 27.5 Å high. The cell's sides and the held atoms' places were set beforehand, with our DFT code, another plane-wave PAW code.", "dft": "Plane-wave PAW DFT in VASP 6.6.1, with a cutoff of 500 eV, a 2×2 mesh of k-points shifted from Γ by 0.5 and 0.5 of a step, Gaussian smearing of 0.01 eV and a dipole correction. Each gas is one molecule in a box, at the same cutoff. The PAW datasets are VASP's F_GW_new, Ge_GW, Ge_d, H_GW, O_GW_new and Si, whose projectors are applied in real space on slabs. Of an element's two, the one with the d shell as valence is for its atoms in the bonds that the search named, those that leave, those bound to N, O or F before the step, and a gas's. Structures were converged on r²SCAN+rVV10's own forces, to 0.03 eV/Å unless a doubt says otherwise, by our optimiser, in which a learned potential only chooses the next point. Each energy is then a single point from a fresh start, with its total moment held at a whole number. Where a closed shell on a slab had orbitals that polarise easily, or a narrow gap, a start with opposed moments was tried too, and a triplet if that won, if the gap was narrow or, in r²SCAN+rVV10, if one atom had filled and empty levels close together. A molecule with a small gap was tried at other total moments. Other methods began from r²SCAN+rVV10's moments, and on a slab kept an open shell's total. The lowest state is given, and that search can miss a lower one. The values in HSE06-D3(BJ), rev-vdW-DF2 and RPBE are such single points on r²SCAN+rVV10's structures, and not those methods' own minima or saddles. RPBE has no dispersion term, so can put a state that dispersion binds, as it does a large adsorbed molecule, far too high. Short launches in RPBE start each run, seed its spins, and print the charges of r²SCAN+rVV10's orbitals, which they then hold still. Their energies and forces, of which VASP can warn, aren't used. HSE06's exact exchange is on VASP's coarser grid (PRECFOCK = Fast), which by an estimate puts about 1% of such cases off by 0.02 to 0.05 eV, or over 10% of a small value.", "search": "Paths were searched with the potential PET-MAD (PET-MAD-S 1.6, learned from r²SCAN without spin), with D3(BJ) added. From 1 choice of reacting atoms it relaxed 173 poses with the bonds half made, tried to climb from 23 of them to saddles, and drove the bonds from 16 other starts, and found 27 paths, repeats included. 6 of the lowest paths were then tried in DFT. The record gives one that runs downhill from the gas if there is one, and otherwise the lowest, preferring those without side reactions. Each saddle has a negative curvature in DFT, and was followed down on both sides. A lower path, or another reaction altogether, may exist. Any barrier between the gas and the path's start wasn't searched for in DFT. Beside those counts, a second search from 30 new starts, with another learned potential, offered DFT two further paths. The lowest product was also sought by a second search, from new starts.", "zero_point_terms": "They are harmonic, from the vibrations of 15 atoms at and around the reacting bonds, with all the others held. DFT's are from central differences of 0.03 Å, which soften the turning of an X–H, so that a free H₂'s or HF's reads up to about 200i cm⁻¹. "}, "known_errors": ["Where 17 saddles from the same search were set against experiments, mostly for small molecules on silicon and metals, r²SCAN+rVV10's energy from the gas was off by 0.38 eV on average (70% of their mean size), and too low in 16. Against seven measured activation energies of eliminations from silanes, halodisilanes and germanes in the gas, r²SCAN+rVV10 with zero-point terms was off by 0.18 eV on average (8%), and missed our mark on the changes between like reactions (0.28 eV off, or about 100% of their mean size). On those molecules ωB97M-V (7%) and CCSD(T) (5%) met our marks. The highest step of one atom's removal didn't predict the measured activation energies of eight whole etches of Si and SiO₂, and missed our mark. Three of those, all by halogens or their atoms, had a stage for which no path to a stable product was found, and the other five were off by 0.8 eV on average (about 80%). These checks, and any counts of repeated searches, are from calculations in our DFT code, another code. The quickest 26 of 28 steps that were searched afresh in both codes had the same sort of outcome, though in one a search found only a part of the path. Their r²SCAN+rVV10 barriers and other energies differed by a mean 0.018 eV (under 2%), and by at most 0.05 eV but for two reaction energies (0.13 and 0.28 eV), whose searches probably found different products. The other 2 weren't compared.", "In a random 44 steps with a whole barrier, a harder search from another seed moved that by a mean 0.04 eV (3%), and lowered no highest saddle by over 0.05 eV, but in two it found only a barrier 0.3 or 0.5 eV (5 or 48%) higher. Of eight with a partial or stray path, it lowered one by 1.05 eV (75% of those barriers' mean). Of 11 with no barrier, it gave a saddle in one. ", "Energies are electronic ones, extrapolated to no smearing, with no zero-point, thermal or entropy terms and no spin–orbit coupling. They hold for this slab and coverage, and the slab's size wasn't varied for this case."], "doubts": ["The alloy is one random arrangement, with each layer half Ge and every dimer Si–Ge, whereas Ge gathers at a real face."], "reacting_bonds": {"mechanism_searched": "The reacting Ge atom gains F, and the Ge atom from which it parts gains H. The proton goes by way of H₂O, which takes it and gives up one of its own.", "site_and_mechanism": "by a relay", "bonds_to_form": ["Ge54–F81", "O83–H82", "Ge46–H84"], "bonds_to_break": ["F81–H82", "O83–H84", "Ge54–Ge46"]}, "outcome": "Two saddles were found on the path.", "values": [{"quantity": "barrier", "definition": "The energy of saddle 1 less that of the adsorbed complex. It's the path's largest rise from a minimum to a later saddle. The path itself starts 0.09 eV above the latter, and no barrier between those two was calculated. Each method takes its own largest such value, among the sound states that it calculated, so in rev-vdW-DF2 it's from the adsorbed complex to saddle 2.", "eV": {"r²SCAN+rVV10": 1.62, "HSE06-D3(BJ)": 1.85, "rev-vdW-DF2": 1.51, "RPBE": 1.81}, "agreement": "The slab's 3 methods with dispersion span 0.34 eV, or 21% of r²SCAN+rVV10's value.", "zero_point_term_to_add_eV": {"r²SCAN+rVV10": -0.13}}, {"quantity": "saddle's energy from the gas", "definition": "The energy of saddle 1 less that of the reactants apart. It's negative where the saddle lies below the gas's level. Each method takes its own largest such value, among the sound states that it calculated, so in rev-vdW-DF2 it's from the reactants apart to saddle 2.", "eV": {"r²SCAN+rVV10": 0.54, "HSE06-D3(BJ)": 0.88, "rev-vdW-DF2": 0.5, "RPBE": 1.37}, "agreement": "The slab's 3 methods with dispersion agree on the sign, and span 0.38 eV, or 70% of r²SCAN+rVV10's value. RPBE, without dispersion, has the same sign as r²SCAN+rVV10.", "zero_point_term_to_add_eV": {"r²SCAN+rVV10": 0.04}}, {"quantity": "reverse barrier", "definition": "The energy of saddle 1 less that of the path's end. It's the largest such rise on the way back from the path's end. Each method takes its own largest such value, among the sound states that it calculated, so in rev-vdW-DF2 it's from the path's end to saddle 2.", "eV": {"r²SCAN+rVV10": 0.85, "HSE06-D3(BJ)": 0.9, "rev-vdW-DF2": 0.66, "RPBE": 0.83}, "agreement": "The slab's 3 methods with dispersion span 0.24 eV, or 28% of r²SCAN+rVV10's value.", "zero_point_term_to_add_eV": {"r²SCAN+rVV10": -0.03}}, {"quantity": "adsorption energy", "definition": "The energy of the adsorbed complex less that of the reactants apart. It's negative where the gas binds, before it reacts. Only places near the reacting sites were searched.", "eV": {"r²SCAN+rVV10": -1.08, "HSE06-D3(BJ)": -0.96, "rev-vdW-DF2": -1.0, "RPBE": -0.44}, "agreement": "The slab's 3 methods with dispersion agree on the sign, and span 0.12 eV, or 11% of r²SCAN+rVV10's value. RPBE, without dispersion, has the same sign as r²SCAN+rVV10.", "zero_point_term_to_add_eV": {"r²SCAN+rVV10": 0.17}}, {"quantity": "reaction energy", "definition": "The energy of the products apart less that of the reactants apart. It's negative where the step releases energy. The surface after was relaxed from this path's end, and may not be in its lowest form.", "eV": {"r²SCAN+rVV10": 0.1, "HSE06-D3(BJ)": 0.31, "rev-vdW-DF2": 0.19, "RPBE": 0.56}, "agreement": "The slab's 3 methods with dispersion agree on the sign, and span 0.21 eV. RPBE, without dispersion, has the same sign as r²SCAN+rVV10.", "zero_point_term_to_add_eV": {"r²SCAN+rVV10": 0.0}}, {"quantity": "reaction energy before anything leaves", "definition": "The energy of the path's end less that of the reactants apart.", "eV": {"r²SCAN+rVV10": -0.31, "HSE06-D3(BJ)": -0.02, "rev-vdW-DF2": -0.16, "RPBE": 0.53}, "agreement": "The slab's 3 methods with dispersion agree on the sign, and span 0.29 eV, or 94% of r²SCAN+rVV10's value. RPBE, without dispersion, has the opposite sign to r²SCAN+rVV10.", "zero_point_term_to_add_eV": {"r²SCAN+rVV10": 0.07}}, {"quantity": "desorption energy of what leaves", "definition": "The energy of the products apart less that of the path's end. It includes the surface's relaxation afterwards, and no barrier to it was searched for.", "eV": {"r²SCAN+rVV10": 0.4, "HSE06-D3(BJ)": 0.34, "rev-vdW-DF2": 0.35, "RPBE": 0.02}, "agreement": "The slab's 3 methods with dispersion agree on the sign, and span 0.06 eV, or 15% of r²SCAN+rVV10's value.", "zero_point_term_to_add_eV": {"r²SCAN+rVV10": -0.07}}], "rate_constants": {"about": "log₁₀ of rates in s⁻¹ over one saddle at one site, by harmonic transition-state theory. Each takes its method's energies, and r²SCAN+rVV10's quantum vibrations of the atoms that the zero-point terms cover, with those under 50 cm⁻¹ raised to that. The spread is that of the methods with dispersion. It isn't the whole error, since tunnelling, other paths, anharmonic motion and the other atoms' entropy are left out. None is given where a barrier is too low for the theory, or from a molecule that the method binds by under 3kT. They haven't been checked against measurements, and aren't rates of growth or etching.", "tables": [{"of": "From the adsorbed complex over saddle 1. The molecule can desorb instead, so this doesn't rank gases by how readily they react. ", "rates": [{"celsius": 25, "log10_per_second": {"r²SCAN+rVV10": -14.0, "HSE06-D3(BJ)": -17.7, "rev-vdW-DF2": -11.7, "RPBE": -17.0}, "spread_in_decades": 6.0}, {"celsius": 250, "log10_per_second": {"r²SCAN+rVV10": -3.1, "HSE06-D3(BJ)": -5.3, "rev-vdW-DF2": -1.9, "RPBE": -4.9}, "spread_in_decades": 3.4}, {"celsius": 600, "log10_per_second": {"r²SCAN+rVV10": 2.7, "HSE06-D3(BJ)": 1.4, "rev-vdW-DF2": 3.4, "RPBE": 1.6}, "spread_in_decades": 2.0}]}, {"of": "Backwards from the path's end over saddle 1. The molecule can desorb instead, so this doesn't rank gases by how readily they react. ", "rates": [{"celsius": 25, "log10_per_second": {"r²SCAN+rVV10": -2.5, "HSE06-D3(BJ)": -3.4, "rev-vdW-DF2": 0.9, "RPBE": null}, "spread_in_decades": 4.3}, {"celsius": 250, "log10_per_second": {"r²SCAN+rVV10": 3.3, "HSE06-D3(BJ)": 2.8, "rev-vdW-DF2": 5.3, "RPBE": null}, "spread_in_decades": 2.5}, {"celsius": 600, "log10_per_second": {"r²SCAN+rVV10": 6.4, "HSE06-D3(BJ)": 6.1, "rev-vdW-DF2": 7.6, "RPBE": null}, "spread_in_decades": 1.5}]}]}, "notes": ["Where two minima follow each other on the path, the saddle between them wasn't located. They can differ in conformation or in bonding.", "A separate search over sites and conformers found no product of this equation alone that lies more than 0.05 eV below this path's."], "states": {"about": "All of these are r²SCAN+rVV10's, unless a key names another method. An atom's number is its place in the cell, and a bonded neighbour is any atom within about 1.3 times the sum of the covalent radii, which at a saddle can be a mere contact. Energies count from the surface before the step, with any arriving gas far away. An imaginary wavenumber is from DFT's curvature along a direction that the optimiser's model gave, so its size is roughly a lower limit. Stiff vibrations are the harmonic ones above 1300 cm⁻¹, of the atoms around the reacting bonds alone. A slab's gap and edges are those of the whole thin slab at its k-points, surface states and underside included, so they aren't the material's own. Those points omit Γ, so they can overstate even the slab's gap, and serve only to compare states. Where a molecule has no bound empty level, its LUMO is a state of its box. The dipole is the whole cell's, and is positive where its positive end is on top. Bader's charges are left out where their basins were doubtful, and on a slab with covalent bonds between like atoms, where their signs can mislead. Hirshfeld's are on another scale, and are usually several times smaller. ", "in_order": [{"state": "the surface before the step", "is": "a minimum", "lengths_Å": {"Ge54–Ge46": 2.44}, "stiff_vibrations_per_cm": [2167, 2172], "bonded_neighbours_Å": {"Ge46": "Si53 2.38, Ge54 2.44, Ge38 2.45, Ge33 2.45", "Ge54": "F80 1.77, Si43 2.40, Si55 2.47, Ge46 2.44"}, "hirshfeld_charges_e": {"Ge46": -0.01, "Ge54": 0.18}, "gap_eV": {"r²SCAN+rVV10": 1.64, "HSE06-D3(BJ)": 2.03}, "band_edges_from_the_vacuum_eV": {"r²SCAN+rVV10": {"highest_filled": -5.37, "lowest_empty": -3.73}, "HSE06-D3(BJ)": {"highest_filled": -5.59, "lowest_empty": -3.56}}, "dipole_e_Å": -0.22}, {"state": "the first arriving gas", "is": "a molecule of HF", "lengths_Å": {"F81–H82": 0.92}, "stiff_vibrations_per_cm": [4055], "bonded_neighbours_Å": {"F81": "H82 0.92", "H82": "F81 0.92"}, "hirshfeld_charges_e": {"F81": -0.22, "H82": 0.22}, "homo_lumo_gap_eV": {"r²SCAN+rVV10": 9.72, "HSE06-D3(BJ)": 10.73}}, {"state": "the second arriving gas", "is": "a molecule of H₂O", "lengths_Å": {"O83–H84": 0.96}, "stiff_vibrations_per_cm": [1629, 3778, 3882], "bonded_neighbours_Å": {"O83": "H84 0.96, H85 0.96", "H84": "O83 0.96"}, "hirshfeld_charges_e": {"O83": -0.31, "H84": 0.15}, "homo_lumo_gap_eV": {"r²SCAN+rVV10": 7.19, "HSE06-D3(BJ)": 7.95}}, {"state": "the adsorbed complex", "is": "a minimum off the path, the lowest that was found with the gas whole, which may lie at another site", "energy_eV": -1.08, "lengths_Å": {"O83–H82": 1.49, "F81–H82": 0.98, "O83–H84": 0.96, "H85–F80": 1.67, "F81–Ge41": 2.98}, "stiff_vibrations_per_cm": [1641, 2160, 2168, 2863, 3467, 3829], "bonded_neighbours_Å": {"Ge41": "Si49 2.39, Ge36 2.43, Ge56 2.44, Ge33 2.45", "F80": "Ge54 1.82", "F81": "H82 0.98", "H82": "F81 0.98", "O83": "H84 0.96, H85 0.98", "H84": "O83 0.96", "H85": "O83 0.98"}, "hirshfeld_charges_e": {"Ge41": 0.01, "F80": -0.22, "F81": -0.21, "H82": 0.12, "O83": -0.22, "H84": 0.18, "H85": 0.12}, "gap_eV": {"r²SCAN+rVV10": 1.64, "HSE06-D3(BJ)": 2.03}, "dipole_e_Å": 0.1}, {"state": "the path's start", "is": "a minimum", "energy_eV": -0.99, "lengths_Å": {"Ge54–F81": 2.87, "O83–H82": 1.48, "Ge46–H84": 3.6, "F81–H82": 0.99, "O83–H84": 0.96, "Ge54–Ge46": 2.45}}, {"state": "saddle 1", "is": "a saddle", "energy_eV": 0.54, "lengths_Å": {"Ge54–F81": 3.38, "O83–H82": 0.98, "Ge46–H84": 1.8, "F81–H82": 1.64, "O83–H84": 1.54, "Ge54–Ge46": 2.72}, "angles_deg": {"H82–F81–Ge54": 71, "Ge46–Ge54–F81": 75, "F81–H82–O83": 155, "H84–O83–H82": 91, "O83–H84–Ge46": 141, "Ge54–Ge46–H84": 46}, "imaginary_wavenumber_per_cm": 711, "stiff_vibrations_per_cm": [1653, 2172, 2195, 3400, 3670], "bonded_neighbours_Å": {"Ge46": "H84 1.80, Si53 2.39, Ge38 2.47, Ge33 2.47, Ge54 2.72", "Ge54": "F80 1.80, H84 1.96, Si43 2.40, Si55 2.45, Ge46 2.72", "F81": "Si49 1.75", "H82": "O83 0.98", "O83": "H85 0.97, H82 0.98", "H84": "Ge46 1.80, Ge54 1.96"}, "hirshfeld_charges_e": {"Ge46": 0.04, "Ge54": 0.22, "F81": -0.19, "H82": 0.12, "O83": -0.2, "H84": 0.01}, "gap_eV": {"r²SCAN+rVV10": 1.52, "HSE06-D3(BJ)": 1.91}, "dipole_e_Å": -0.12, "other_bonds_since_the_reactants": "Si49–F81 formed"}, {"state": "intermediate 1", "is": "a minimum", "energy_eV": 0.19, "lengths_Å": {"Ge54–F81": 3.23, "O83–H82": 0.97, "Ge46–H84": 1.7, "F81–H82": 1.85, "O83–H84": 2.71, "Ge54–Ge46": 3.16}, "other_bonds_since_the_reactants": "Si49–F81 and Ge54–H84 formed"}, {"state": "intermediate 2", "is": "a minimum", "energy_eV": -0.32, "lengths_Å": {"Ge54–F81": 3.86, "O83–H82": 1.53, "Ge46–H84": 1.55, "F81–H82": 0.97, "O83–H84": 2.35, "Ge54–Ge46": 3.45}, "other_bonds_since_the_reactants": "Ge54–O83 formed"}, {"state": "saddle 2", "is": "a saddle", "energy_eV": 0.43, "lengths_Å": {"Ge54–F81": 2.22, "O83–H82": 1.11, "Ge46–H84": 1.56, "F81–H82": 1.26, "O83–H84": 2.46, "Ge54–Ge46": 3.38}, "angles_deg": {"H82–F81–Ge54": 70, "Ge46–Ge54–F81": 83, "F81–H82–O83": 145, "H84–O83–H82": 73, "O83–H84–Ge46": 118, "Ge54–Ge46–H84": 19}, "imaginary_wavenumber_per_cm": 369, "stiff_vibrations_per_cm": [1488, 1878, 1964, 2152, 2184, 3738], "bonded_neighbours_Å": {"Ge46": "H84 1.56, Si53 2.37, Ge38 2.42, Ge33 2.43", "Ge54": "F80 1.79, F81 2.22, O83 2.02, Si43 2.45, Si55 2.48", "F81": "H82 1.26, Ge54 2.22", "H82": "O83 1.11, F81 1.26", "O83": "H85 0.97, H82 1.11, Ge54 2.02", "H84": "Ge46 1.56"}, "hirshfeld_charges_e": {"Ge46": 0.05, "Ge54": 0.33, "F81": -0.27, "H82": 0.1, "O83": -0.21, "H84": -0.08}, "gap_eV": {"r²SCAN+rVV10": 1.62, "HSE06-D3(BJ)": 2.04}, "dipole_e_Å": -0.07}, {"state": "the path's end", "is": "a minimum", "energy_eV": -0.31, "lengths_Å": {"Ge54–F81": 1.78, "O83–H82": 0.97, "Ge46–H84": 1.54, "F81–H82": 1.83, "O83–H84": 3.87, "Ge54–Ge46": 3.5}, "stiff_vibrations_per_cm": [1630, 2042, 2179, 2193, 3651, 3831], "bonded_neighbours_Å": {"Ge46": "H84 1.54, Si53 2.37, Ge38 2.42, Ge33 2.43", "Ge54": "F81 1.78, F80 1.78, Si55 2.44, Si43 2.45", "F81": "Ge54 1.78", "H82": "O83 0.97", "O83": "H85 0.96, H82 0.97", "H84": "Ge46 1.54"}, "hirshfeld_charges_e": {"Ge46": 0.04, "Ge54": 0.33, "F81": -0.21, "H82": 0.12, "O83": -0.27, "H84": -0.08}, "gap_eV": {"r²SCAN+rVV10": 1.76, "HSE06-D3(BJ)": 2.16}, "dipole_e_Å": -0.14}, {"state": "the surface after the step", "is": "a minimum", "lengths_Å": {"Ge54–F81": 1.75, "Ge46–H84": 1.54, "Ge54–Ge46": 3.51}, "stiff_vibrations_per_cm": [2061, 2171, 2185], "bonded_neighbours_Å": {"Ge46": "H84 1.54, Si53 2.37, Ge38 2.42, Ge33 2.42", "Ge54": "F81 1.75, F80 1.78, Si55 2.44, Si43 2.47", "F81": "Ge54 1.75", "H84": "Ge46 1.54"}, "hirshfeld_charges_e": {"Ge46": 0.04, "Ge54": 0.33, "F81": -0.24, "H84": -0.08}, "gap_eV": {"r²SCAN+rVV10": 1.76, "HSE06-D3(BJ)": 2.16}, "band_edges_from_the_vacuum_eV": {"r²SCAN+rVV10": {"highest_filled": -5.63, "lowest_empty": -3.87}, "HSE06-D3(BJ)": {"highest_filled": -5.86, "lowest_empty": -3.7}}, "dipole_e_Å": -0.38}, {"state": "the leaving gas", "is": "a molecule of H₂O", "lengths_Å": {"O83–H82": 0.96}, "stiff_vibrations_per_cm": [1636, 3781, 3885], "bonded_neighbours_Å": {"H82": "O83 0.96", "O83": "H82 0.96, H85 0.96"}, "hirshfeld_charges_e": {"H82": 0.15, "O83": -0.31}, "homo_lumo_gap_eV": {"r²SCAN+rVV10": 7.2, "HSE06-D3(BJ)": 7.96}}]}, "structures": {"about": "Positions in Å of the reacting groups and the atoms that hold them, with the vacuum along +z. The minima and saddles are r²SCAN+rVV10's. The slab is periodic in its plane, so two bonded atoms may be printed a cell apart.", "the path's start": "Ge33 2.75 5.49 12.64; Ge38 -0.02 8.33 12.37; Si43 4.10 9.79 13.86; Ge46 1.28 6.98 13.93; Si49 6.11 5.04 15.16; Si53 -0.55 6.05 15.14; Ge54 2.18 8.96 15.04; Si55 0.43 10.67 15.05; F80 2.43 8.72 16.82; F81 4.20 6.98 15.52; H82 3.70 6.58 16.27; O83 2.84 6.20 17.41; H84 2.10 5.63 17.17; H85 2.47 7.10 17.48", "saddle 1": "Ge33 2.76 5.43 12.63; Ge38 0.00 8.38 12.40; Si43 4.13 9.79 13.78; Ge46 1.20 6.85 13.92; Si49 5.75 5.42 15.27; Si53 -0.65 5.98 15.15; Ge54 2.24 9.08 15.07; Si55 0.39 10.69 15.05; F80 2.71 9.09 16.80; F81 4.57 6.68 15.51; H82 3.30 6.40 16.52; O83 2.37 6.48 16.83; H84 1.96 7.19 15.52; H85 2.39 7.28 17.38", "saddle 2": "Ge33 2.74 5.41 12.56; Ge38 -0.01 8.35 12.37; Si43 4.13 9.84 13.90; Ge46 1.21 6.82 13.80; Si49 6.06 5.09 15.15; Si53 -0.56 6.02 15.16; Ge54 2.45 9.40 15.62; Si55 0.40 10.71 15.13; F80 2.96 10.44 16.98; F81 3.87 7.84 16.31; H82 2.77 7.73 16.92; O83 1.73 8.11 17.00; H84 2.19 7.72 14.61; H85 1.67 8.63 17.81", "the path's end": "Ge33 2.73 5.42 12.54; Ge38 -0.01 8.35 12.38; Si43 4.14 9.85 13.94; Ge46 1.23 6.85 13.81; Si49 6.06 5.09 15.12; Si53 -0.54 6.05 15.17; Ge54 2.42 9.58 15.65; Si55 0.35 10.75 15.15; F80 2.94 10.73 16.92; F81 2.46 8.20 16.78; H82 0.79 8.23 17.54; O83 -0.16 8.42 17.49; H84 2.26 7.74 14.54; H85 -0.33 9.01 18.22"}, "run_times": ["r²SCAN+rVV10 relaxation in VASP, with the learned potential PET-MAD choosing the steps (80 atoms): 664 s on 16 vCPUs (AMD EPYC).", "r²SCAN+rVV10 single point in VASP, after a rough start in RPBE, 16 runs (80 to 85 atoms): 275 to 499 s each on 32 vCPUs (AMD EPYC, Intel Xeon).", "search for the step's paths with the learned potential PET-MAD and D3(BJ) (85 atoms): 4,428 s on 16 vCPUs (AMD EPYC).", "starts for a second search with the learned potential PET-MAD and D3(BJ) (85 atoms): 273 s on 8 vCPUs (AMD EPYC).", "searches for saddles and their ends with a learned potential, and not DFT (85 atoms): 106 s on one shared H100.", "single points on a second search's paths with the learned potential PET-MAD and D3(BJ) (85 atoms): 60 s on 4 vCPUs (Intel Xeon).", "r²SCAN+rVV10 relaxation in VASP, with the learned potential PET-MAD choosing the steps, 9 runs (80 to 85 atoms): 379 to 1,441 s each on 32 vCPUs (AMD EPYC, Intel Xeon).", "r²SCAN+rVV10 relaxation of a molecule in VASP, with the learned potential PET-MAD choosing the steps, 3 runs (2 to 3 atoms): 79 to 112 s each on 8 vCPUs (AMD EPYC).", "r²SCAN+rVV10 single point of a molecule in VASP, after a rough start in RPBE, 3 runs (2 to 3 atoms): 91 to 94 s each on 8 vCPUs (AMD EPYC).", "r²SCAN+rVV10 search for saddles and their ends in VASP, with the learned potential PET-MAD choosing the steps (85 atoms): 21,318 s on 32 vCPUs (AMD EPYC).", "search for the lowest product with the learned potential PET-MAD and D3(BJ), 2 runs (82 to 85 atoms): 135 to 141 s each on 16 vCPUs (AMD EPYC, Intel Xeon).", "first guesses at the step's saddles with the learned potential PET-MAD and D3(BJ) (82 atoms): 151 s on 16 vCPUs (Intel Xeon).", "relaxations with a learned potential, and not DFT (82 atoms): 29 s on one shared H100.", "checks of the proposed structures with the learned potential PET-MAD and D3(BJ) (82 atoms): 15 s on 8 vCPUs (AMD EPYC).", "rev-vdW-DF2 single point of a molecule in VASP, after a rough start in RPBE, 3 runs (2 to 3 atoms): 34 to 44 s each on 8 vCPUs (AMD EPYC, Intel Xeon).", "RPBE single point of a molecule in VASP, after a rough start in RPBE, 3 runs (2 to 3 atoms): 19 to 21 s each on 8 vCPUs (AMD EPYC, Intel Xeon).", "HSE06-D3(BJ) single point of a molecule in VASP, after a rough start in RPBE, 3 runs (2 to 3 atoms): 23 to 30 s each on 8 vCPUs (AMD EPYC, Intel Xeon).", "rev-vdW-DF2 single point in VASP, after a rough start in RPBE, 6 runs (80 to 85 atoms): 233 to 577 s each on 16 vCPUs (AMD EPYC, Intel Xeon).", "RPBE single point in VASP, after a rough start in RPBE, 6 runs (80 to 85 atoms): 168 to 285 s each on 16 vCPUs (AMD EPYC, Intel Xeon).", "HSE06-D3(BJ) single point in VASP, after a rough start in RPBE, 6 runs (80 to 85 atoms): 894 to 2,535 s each on 32 vCPUs (AMD EPYC, Intel Xeon).", "r²SCAN+rVV10 force constants by finite differences in VASP, 6 runs (80 to 85 atoms): 7,183 to 11,475 s each on 32 vCPUs (AMD EPYC, Intel Xeon).", "r²SCAN+rVV10 force constants by finite differences in VASP, 3 runs (2 to 3 atoms): 263 to 481 s each on 8 vCPUs (AMD EPYC, Intel Xeon)."]}